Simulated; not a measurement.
{"material": "amorphous Ga₇₁Mg₂₉ oxide", "family": "amorphous oxide semiconductors", "design": {"base": "Ga", "second": "Mg", "second_percent": 29, "third": null, "third_percent": 0, "fourth": null, "fourth_percent": 0}, "nominal_atomic_percent": {"Ga": 30.15, "Mg": 12.31, "O": 57.54}, "method": "One cell of this glass, which learned potentials quenched from the melt and DFT then relaxed. One cell's values scatter about the glass's. Springs kept the hot anions from pairing. So fast a quench leaves more disorder than a real glass has, and the composition may really crystallise or unmix. VASP then calculated the cells in r²SCAN+rVV10 at one k-point, without spin. A cell counts as relaxed if no force is over 0.15 eV/Å. A learned potential proposes how the ions follow a strain or a field, and directions in which it slides are pinned. That can leave one cell's modulus a fifth too high. The moduli are Voigt's averages, an upper bound. Neighbours are counted within 1.32 times the cation's usual distance to its three nearest anions, and their means are over the cations. The mean bond length averages each kind of bond's median. The formation energy is from the elements' crystals and molecules, whose runs had their own cutoff and k-meshes, with no correction. The electrons' responses are plain r²SCAN's. The spectrum is of independent electrons on a finer mesh, with the empty bands raised by HSE06's shift. Tauc's line is fitted where α is 30,000 to 200,000 per cm, and no gap is given where it ends well below the cells' lowest transitions. The index is at 633 nm, from ε∞ in a finite field, with that spectrum's dispersion.", "check_against_measurements": {"summary": "Against measurements on dense films and bulk glasses of oxides and oxynitrides, this method's mean error, and its root-mean-square error in a change, were: density 1% low and 5% (45 cases); Young's modulus 18% low and 21% (29 cases); index 1% high and 3% (34 cases); dielectric constant κ 3% low and 37% (76 cases); Tauc gap 13% low and 23% (31 cases, and 1 with no value). Over amorphous materials of all sorts, they were 1% high and 2% for 50 bond lengths, and 1% high and 13% for 53 coordination numbers. No formation energy or thermal conductivity was compared.", "properties": {"density": {"bar": "met", "least_change_taken_as_resolved": "12%"}, "Young's modulus": {"bar": "missed, with an error in a change of 21% (23% among films), against a bar of 11% and 64% for predicting no change", "least_change_taken_as_resolved": "26%"}, "refractive index": {"bar": "missed, with an error in a change of 4.1% among films, against a bar of 3.5% and 19% for predicting no change", "least_change_taken_as_resolved": "7%"}, "dielectric constant κ": {"bar": "missed, with an error in a change of 37% (45% among films), against a bar of 15% and 90% for predicting no change", "least_change_taken_as_resolved": "57%"}, "mean bond length": {"bar": "missed, with an error in a change of 2.7% among films, against a bar of 2% and 22% for predicting no change", "least_change_taken_as_resolved": "4%"}, "mean coordination number": {"bar": "missed, with an error in a change of 13% (15% among films), against a bar of 10% and 69% for predicting no change", "least_change_taken_as_resolved": "17%"}}}, "atoms_in_the_cell": {"Ga": 30, "Mg": 12, "O": 57}, "density_g_per_cm3": 4.815, "youngs_modulus_gpa": 141.766, "mean_coordination": 4.833, "mean_bond_length_angstrom": 1.946, "formation_energy_ev_per_atom": -2.255, "bulk_modulus_gpa": 120.005, "shear_modulus_gpa": 54.395, "failures": [], "structure_from_the_learned_potential": {"cubic_cell_side_angstrom": 10.472, "positions_angstrom": {"Ga": [[2.033, 1.106, 7.454], [5.513, 3.77, 6.496], [1.979, 6.624, 8.146], [8.908, 0.37, 3.015], [2.795, 6.834, 0.634], [10.278, 4.261, 8.34], [7.979, 7.933, 2.2], [10.044, 1.114, 5.458], [4.664, 0.1, 3.297], [2.487, 7.207, 4.892], [0.494, 4.3, 3.886], [1.459, 1.445, 2.465], [4.729, 9.771, 6.312], [1.259, 2.574, 10.1], [4.221, 2.005, 0.8], [9.884, 5.608, 0.909], [9.775, 7.033, 4.868], [2.02, 10.04, 0.125], [7.892, 6.236, 7.061], [2.973, 2.344, 4.766], [4.212, 4.449, 9.448], [5.36, 1.174, 8.408], [0.708, 8.151, 2.226], [5.238, 7.321, 2.818], [8.708, 3.66, 5.775], [4.914, 9.265, 0.309], [9.167, 1.205, 8.576], [6.251, 4.845, 1.112], [4.938, 6.8, 6.155], [7.041, 6.925, 10.085]], "Mg": [[1.764, 9.717, 4.717], [9.186, 3.024, 1.188], [7.295, 8.978, 8.164], [2.57, 4.485, 6.429], [7.127, 1.22, 6.007], [9.914, 8.453, 9.869], [7.167, 3.587, 9.356], [7.067, 0.935, 0.934], [6.515, 2.816, 3.341], [10.416, 8.833, 7.109], [3.84, 4.903, 3.445], [7.216, 8.947, 5.134]], "O": [[3.03, 5.944, 9.532], [8.085, 1.929, 2.426], [8.588, 4.499, 7.546], [6.306, 8.636, 9.845], [2.119, 8.32, 3.319], [5.895, 8.269, 6.616], [0.221, 2.418, 8.504], [9.62, 7.777, 3.177], [8.138, 1.864, 9.946], [6.858, 7.789, 3.686], [5.922, 5.463, 9.666], [4.273, 3.609, 5.038], [5.652, 4.397, 2.736], [0.29, 0.405, 3.547], [1.896, 0.797, 9.265], [2.006, 3.033, 3.297], [5.168, 0.621, 10.205], [2.846, 0.733, 1.38], [3.055, 0.67, 4.053], [5.354, 1.503, 2.282], [0.869, 7.962, 8.593], [3.215, 8.617, 10.455], [4.369, 6.66, 4.387], [0.784, 7.857, 5.565], [8.887, 7.209, 0.602], [2.002, 2.534, 6.294], [0.486, 9.383, 0.849], [5.73, 0.032, 4.843], [0.35, 1.911, 1.069], [5.451, 3.271, 0.08], [3.888, 0.651, 7.357], [6.529, 6.8, 1.437], [4.05, 4.034, 7.685], [9.47, 5.255, 5.015], [2.973, 3.189, 10.41], [3.931, 6.25, 1.883], [10.005, 4.5, 2.359], [7.004, 3.074, 5.25], [8.592, 7.753, 6.132], [9.189, 9.818, 8.503], [0.822, 0.078, 6.384], [8.02, 9.783, 1.795], [3.187, 6.475, 6.697], [8.101, 7.173, 8.596], [6.268, 2.654, 7.813], [1.039, 5.182, 7.447], [8.009, 4.511, 0.516], [8.504, 0.077, 4.842], [0.08, 4.367, 10.141], [4.917, 9.119, 2.173], [6.433, 0.056, 7.422], [6.26, 5.533, 6.486], [8.86, 1.783, 6.815], [3.294, 8.886, 5.65], [1.026, 6.687, 1.119], [1.963, 5.337, 4.491], [10.055, 2.835, 4.775]]}}, "structure_relaxed_by_dft": {"cubic_cell_side_angstrom": 10.435, "positions_angstrom": {"Ga": [[2.0, 1.11, 7.435], [5.471, 3.745, 6.477], [1.936, 6.616, 8.108], [8.872, 0.407, 2.95], [2.791, 6.763, 0.618], [10.22, 4.224, 8.369], [7.927, 7.929, 2.166], [10.021, 1.178, 5.388], [4.642, 0.075, 3.255], [2.464, 7.167, 4.887], [0.658, 4.161, 3.712], [1.526, 1.337, 2.445], [4.687, 9.723, 6.297], [1.282, 2.537, 10.091], [4.246, 1.98, 0.795], [9.81, 5.594, 0.906], [9.62, 7.13, 4.902], [2.064, 9.928, 0.09], [7.927, 6.172, 6.929], [3.009, 2.291, 4.749], [4.202, 4.408, 9.399], [5.369, 1.139, 8.377], [0.706, 8.091, 2.229], [5.231, 7.26, 2.816], [8.634, 3.65, 5.862], [4.974, 9.176, 0.276], [9.149, 1.212, 8.539], [6.233, 4.832, 1.09], [4.906, 6.753, 6.161], [7.071, 6.867, 9.993]], "Mg": [[1.722, 9.66, 4.736], [9.172, 3.029, 1.13], [7.355, 8.878, 8.017], [2.497, 4.452, 6.414], [7.093, 1.235, 5.986], [9.891, 8.483, 9.857], [7.187, 3.624, 9.254], [7.047, 0.986, 0.886], [6.527, 2.82, 3.336], [10.343, 8.835, 7.095], [3.866, 4.864, 3.432], [7.156, 9.005, 5.097]], "O": [[2.977, 5.87, 9.477], [8.06, 1.972, 2.366], [8.486, 4.357, 7.707], [6.345, 8.576, 9.722], [2.111, 8.289, 3.327], [5.848, 8.239, 6.579], [0.281, 2.386, 8.461], [9.563, 7.747, 3.163], [8.156, 1.92, 9.912], [6.847, 7.772, 3.692], [5.874, 5.439, 9.627], [4.266, 3.586, 4.997], [5.676, 4.401, 2.737], [0.281, 0.441, 3.566], [1.921, 0.769, 9.248], [2.09, 2.978, 3.211], [5.201, 0.585, 10.176], [2.899, 0.659, 1.352], [3.003, 0.624, 4.001], [5.341, 1.514, 2.3], [0.892, 8.002, 8.591], [3.265, 8.519, 10.38], [4.344, 6.616, 4.38], [0.756, 7.801, 5.57], [8.868, 7.223, 0.576], [1.96, 2.51, 6.22], [0.515, 9.362, 0.882], [5.67, 0.048, 4.828], [0.37, 1.898, 1.114], [5.502, 3.226, 0.08], [3.873, 0.662, 7.325], [6.504, 6.801, 1.4], [3.975, 3.941, 7.651], [8.888, 5.51, 5.414], [2.997, 3.162, 10.401], [3.922, 6.175, 1.874], [9.885, 4.549, 2.434], [6.962, 3.065, 5.239], [8.555, 8.048, 6.173], [9.178, 9.801, 8.516], [0.788, 0.088, 6.354], [7.978, 9.774, 1.733], [3.142, 6.409, 6.666], [8.149, 7.067, 8.502], [6.249, 2.628, 7.779], [0.956, 5.181, 7.417], [8.02, 4.568, 0.485], [8.427, 0.19, 4.764], [0.108, 4.29, 10.174], [4.917, 9.054, 2.146], [6.463, 0.038, 7.384], [6.193, 5.496, 6.561], [8.843, 1.796, 6.772], [3.232, 8.844, 5.672], [1.021, 6.625, 1.129], [1.934, 5.282, 4.477], [10.042, 2.996, 4.805]]}}, "run_times": ["melt and quench on the learned potential PET-MAD-S 1.6 (with VASP's single points, to correct its pressure), 6 runs (99 to 101 atoms): 2,053 to 3,071 s each on 16 vCPUs (AMD EPYC).", "r²SCAN+rVV10 relaxation in VASP, 6 runs (99 to 101 atoms): 774 to 1,893 s each on 16 vCPUs (AMD EPYC, Intel Xeon).", "r²SCAN response to a field in VASP, 4 runs (99 to 101 atoms): 1,358 to 2,921 s each on 16 vCPUs (AMD EPYC).", "r²SCAN+rVV10 force constants in VASP, 4 runs (99 to 101 atoms): 1,161 to 1,459 s each on 16 vCPUs (AMD EPYC, Intel Xeon).", "r²SCAN+rVV10 elastic constants in VASP, 4 runs (99 atoms): 1,314 to 2,217 s each on 16 vCPUs (AMD EPYC, Intel Xeon).", "HSE06 levels in VASP, 4 runs (99 to 101 atoms): 199 to 333 s each on 16 vCPUs (AMD EPYC, Intel Xeon).", "r²SCAN optical spectrum in VASP, 4 runs (99 to 101 atoms): 1,057 to 3,218 s each on 16 vCPUs (AMD EPYC, Intel Xeon).", "r²SCAN+rVV10 elastic constants in VASP, with no result, 2 runs: 2,249 to 2,428 s each on 16 vCPUs (AMD EPYC)."]}